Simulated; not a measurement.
{"formula": "C8H22I4N2Pb", "space_group": "P2_1/c", "property": "Bader charges", "method": {"name": "r²SCAN+rVV10, with Bader's analysis of the density", "program": "our DFT code", "known_error": "In our tests on over 100 crystals, our DFT code's and VASP's mean charges of an element differed by 0.01 e in the median, and by about 0.3 e at most, in perchlorates, where our DFT code's match a calculation with all the electrons."}, "notes": ["Sites are numbered by element in the order of the structure's list, and are given only where an element's atoms differ by 0.05 e or more.", "A Bader charge is not an oxidation state: in a salt it's usually smaller, and in an alloy it also counts how the atoms share the space.", "Our own script averages the atoms' charges, and gives any maximum of the density on a bond between two like atoms of a non-metal or metalloid to those atoms.", "The values leave out spin–orbit coupling.", "The remaining notes are on the crystal's structure and ground state.", "Without spin–orbit coupling, the gap in r²SCAN+rVV10 of a halide of Tl or Pb is typically about 10% too narrow.", "With spin–orbit coupling a gap in r²SCAN+rVV10 is usually too narrow, so it needn't be nearer the real one than the gap without."], "caution": "The crystal's structure or ground state is in some doubt; see the notes after the results.", "values": {"mean_charges_e": {"N": -1.12, "H": 0.14, "Pb": 1.01, "C": 0.09, "I": -0.62}, "charges_of_unlike_sites_e": {"H1": 0.46, "H2": 0.46, "H3": 0.46, "H4": 0.06, "H5": 0.02, "H6": 0.05, "H7": 0.02, "H8": -0.01, "H9": -0.01, "H10": -0.01, "H11": 0.0, "C1": 0.28, "C2": 0.02, "C3": 0.03, "C4": 0.03}, "mean_basin_volumes_Å3": {"N": 13.2, "H": 6.2, "Pb": 26.4, "C": 8.4, "I": 53.1}}, "structure": {"cell": {"a": 13.538, "b": 8.207, "c": 9.015, "beta": 106.07}, "sites": [["N", "4e", 0.2051, 0.0134, 0.4968], ["H", "4e", 0.1465, 0.5349, 0.0355], ["H", "4e", 0.185, 0.4911, 0.878], ["H", "4e", 0.212, 0.1353, 0.5278], ["H", "4e", 0.2882, 0.7045, 0.0404], ["H", "4e", 0.2855, 0.5815, 0.2937], ["H", "4e", 0.3576, 0.5332, 0.0024], ["H", "4e", 0.3501, 0.0909, 0.7528], ["H", "4e", 0.4358, 0.7564, 0.2908], ["H", "4e", 0.4318, 0.6299, 0.5415], ["H", "4e", 0.4431, 0.1632, 0.9745], ["H", "4e", 0.502, 0.5861, 0.2492], ["Pb", "2a", 0, 0, 0], ["C", "4e", 0.3037, 0.5752, 0.0647], ["C", "4e", 0.3426, 0.541, 0.2361], ["C", "4e", 0.4452, 0.6245, 0.3087], ["C", "4e", 0.4875, 0.5896, 0.4812], ["I", "4e", 0.0458, 0.6808, 0.2102], ["I", "4e", 0.2421, 0.0702, 0.1247]], "relaxed_in": "r²SCAN+rVV10", "starting_structure": "a measured one from the Crystallography Open Database"}, "ground_state": {"method": "r²SCAN+rVV10", "program": "our DFT code", "energy_above_hull_meV_per_atom": 44, "magnetic_order": "none"}, "notes_on_the_results": {"notes": ["The basins leave out 3% of the cell, where the density is under 0.001 electrons per bohr³.", "The remaining notes are on the crystal's structure and ground state.", "The ground state's band edges weren't searched for again with spin–orbit coupling, so its gap with that may be too wide."]}, "run_times": {"this_property": ["Our DFT code, r²SCAN+rVV10 single point with Bader charges (74 atoms, 48 k-points): 42 s on 16 vCPUs (AMD EPYC)."]}}